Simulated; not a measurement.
{"formula": "ScZrPtZn", "space_group": "Pmmm", "property": "relaxed structure and formation energy", "method": {"name": "r²SCAN", "program": "dft", "known_error": "On alloys and other crystals with few anions or none in our tests, it missed measured formation enthalpies by 0.05 eV per atom and volumes by 1.5% on average. Its competing phases and elements may have used any of our builds. Put on one zero, their energies agreed within 0.13 meV per atom in nine of ten, but about one magnetic run in fifty ended in another state."}, "notes": ["A learned potential took the relaxation's first steps, and DFT finished it. No distortion of lower symmetry was looked for, except any that an order of spins or orbitals brings, so the crystal may be unstable against one.", "The values with spin–orbit coupling rest on a further run, with no atom moved. All the others leave it out.", "The hull is built from a list of measured and predicted phases of these elements, in the same method. Most of those were relaxed by a learned potential and then loosely by DFT, which in a few left the potential's cell as it was.", "In our tests the cohesive energies of 22 transition metals missed by 0.4 eV per atom on average, and a compound carries its elements' errors in proportion.", "The states at the Fermi level are averaged over about 0.1 eV.", "Our list of phases has no other structure of this formula, so none was compared."], "structure": {"cell": {"a": 3.396, "b": 4.61, "c": 4.663}, "sites": [["Sc", "1a", 0, 0, 0], ["Zr", "1g", 0, 0.5, 0.5], ["Pt", "1d", 0.5, 0, 0.5], ["Zn", "1f", 0.5, 0.5, 0]], "relaxed_in": "r²SCAN", "before_relaxation": {"source": "a calculated one from the Alexandria database", "space_group": "Pmmm", "cell": {"a": 3.436, "b": 4.616, "c": 4.672}, "sites": [["Sc", "1a", 0, 0, 0], ["Zr", "1g", 0, 0.5, 0.5], ["Pt", "1d", 0.5, 0, 0.5], ["Zn", "1f", 0.5, 0.5, 0]]}}, "values": {"formation_energy_eV_per_atom": -0.768, "energy_above_hull_meV_per_atom": 71, "cohesive_energy_eV_per_atom": 4.99, "band_gap_eV": 0.0, "states_at_fermi_level_per_eV_per_atom": 0.55, "unenhanced_sommerfeld_coefficient_mJ_per_K2_per_mol_of_atoms": 1.3, "density_g_per_cm3": 9.02, "volume_Å3_per_atom": 18.25, "magnetic_order": "none", "formation_energy_with_spin_orbit_eV_per_atom": -0.763, "band_gap_with_spin_orbit_eV": 0.0, "states_at_fermi_level_with_spin_orbit_per_eV_per_atom": 0.55, "dimensions_of_bonding": 3, "is_polar": false, "nearest_neighbours_Å": {"Sc–Zn": 2.86, "Zr–Pt": 2.86}, "neighbours": {"Sc": "4 Zn at 2.86 Å, 4 Pt at 2.88 Å, 4 Zr at 3.28 Å and 2 Sc at 3.40 Å", "Zr": "4 Pt at 2.86 Å, 4 Zn at 2.88 Å, 4 Sc at 3.28 Å and 2 Zr at 3.40 Å", "Pt": "4 Zr at 2.86 Å, 4 Sc at 2.88 Å and 4 Zn at 3.28 Å", "Zn": "4 Sc at 2.86 Å, 4 Zr at 2.88 Å and 4 Pt at 3.28 Å"}, "shortest_distances_of_other_pairs_Å": {"Pt–Pt": 3.4, "Zn–Zn": 3.4}, "lowest_mixture_of_other_formulas": [{"formula": "ZrZn2", "space_group": "Fd-3m", "share_of_atoms": 0.3, "formation_energy_eV_per_atom": -0.374, "structure_is_from": "the Materials Project"}, {"formula": "Sc3Pt2Zn", "space_group": "P-3m1", "share_of_atoms": 0.3, "formation_energy_eV_per_atom": -1.042, "structure_is_by_analogy": true}, {"formula": "ScZrPt", "space_group": "Pnma", "share_of_atoms": 0.3, "formation_energy_eV_per_atom": -0.979, "structure_is_from": "our own calculations"}, {"formula": "ZrPt", "space_group": "Cmcm", "share_of_atoms": 0.1, "formation_energy_eV_per_atom": -1.207, "structure_is_from": "the Materials Project"}], "energy_above_that_mixture_meV_per_atom": 71}, "notes_on_the_results": {"notes": ["The formation energy is relative to hcp Sc (ferromagnetic in r²SCAN, unlike the real metal; the moments lower that metal by about 40 meV per Sc atom), ω-Zr (lower in r²SCAN than its usual form), fcc Pt and hcp Zn.", "No lower state came from starting with parallel or opposed spins."]}, "run_times": {"relaxation_and_ground_state": ["The learned potential PET-MAD, first guess at the structure, which DFT may not use (4 atoms): 9 s on 4 vCPUs (AMD EPYC).", "r²SCAN single point, 10 runs: from 7 s (4 atoms, 432 k-points, light settings) to 20 s (8 atoms, 200 k-points, spin-polarised, light settings) on 4 vCPUs (AMD EPYC), summing to 2.1 min.", "r²SCAN relaxation (4 atoms, 504 k-points, 5 steps): 14 s on 4 vCPUs (AMD EPYC).", "r²SCAN relaxation (4 atoms, 2,800 k-points, 5 steps): 16 s on 16 vCPUs (AMD EPYC).", "r²SCAN single point with band energies (4 atoms, 588 k-points, bands at 492 k-points): 12 s on 4 vCPUs (AMD EPYC).", "r²SCAN single point with density of states (4 atoms, 2,000 k-points): 25 s on 4 vCPUs (AMD EPYC).", "r²SCAN+SOC single point with density of states (4 atoms, 2,000 k-points): 28 s on 16 vCPUs (AMD EPYC).", "Together these used 24 vCPU-minutes."]}}